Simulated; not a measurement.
{"title": "Ge in place of Ga, by its depth in GaAs(111)A-2×2", "sort": "surface segregation", "process": "epitaxy on GaAs from the vapour, or its doping, pretreatment or contamination", "equation": "Ge (deep) + Ga (shallow) → Ge (shallow) + Ga (deep)", "surface": "GaAs(111)A-2×2: one Ga vacancy in each 2×2 unit. It is clean.", "series": [{"series": "surface segregation, as the dopant changes (its sublattice: cation sites; crystal: GaAs; face: (111)A-2×2; cover: none)", "what_changes": "the dopant", "here": "Ge"}, {"series": "surface segregation, as the face changes (dopant: Ge; its sublattice: cation sites; crystal: GaAs; cover: none)", "what_changes": "the face", "here": "(111)A-2×2"}], "method": {"slab": "The slab has 10 atomic layers, and was built at the bulk's r²SCAN+rVV10 lattice constants. Its lowest two layers are held, as is the underside's ending of H on three dangling bonds in four. The top's reconstruction and cover were chosen, and weren't tested against others. The dopant was relaxed from the lattice's sites, and from those with four neighbours in the lattice also with one bond stretched. No other form, such as an interstitial, was searched for. For this record DFT relaxed all but the 33 held atoms of the slab's 126 (Ga₅₆GeAs₆₀H₉), in a periodic cell of 13.83 by 13.83 Å at 60° (1.66 nm²) that is 27.5 Å high.", "dft": "Plane-wave PAW DFT in our DFT code, with a cutoff of 510 eV (around which the plane waves fade out), a 2×2 mesh of k-points shifted from Γ by 0.5 and 0.5 of a step, Gaussian smearing of 0.02 eV and a dipole correction. Structures were converged on r²SCAN+rVV10's own forces, to 0.03 eV/Å unless a doubt says otherwise, by our optimiser, in which a learned potential only chooses the next point. Each energy is then a single point with a search for lower electronic states, magnetic ones included. The values in HSE06-D3(BJ), rev-vdW-DF2 and RPBE are such single points on r²SCAN+rVV10's structures, and not those methods' own minima or saddles. RPBE has no dispersion term, so can put a state that dispersion binds, as it does a large adsorbed molecule, far too high.", "search": "Each slab was relaxed by DFT from the built lattice, with no search for rebuilt forms, so a lower form may exist.", "warnings": "The optimiser's points go through the program's interface for dynamics, which can warn of a trajectory's energy whenever the search jumps to an unrelated structure. A real change of electronic state at a given structure shows against its single point, and is then listed as a doubt."}, "known_errors": ["This sort of step missed our check against measurements. Against 6 measured segregation enthalpies on Si(001) and Ge(001), r²SCAN+rVV10 was off by 0.29 eV on average (53% of their mean size), and too low in 4. On the same structures the error was 0.30 eV (53%) in HSE06-D3(BJ), 0.26 eV (47%) in rev-vdW-DF2, 0.28 eV (51%) in RPBE. Of 9 differences over 0.3 eV between those cases, r²SCAN+rVV10 had the right sign in 8, and was off by 0.39 eV (72%) on average. The references are all one laboratory's, from growth that may not have reached equilibrium, and no compound was checked.", "On our structures, mostly of non-metals, VASP's single points repeated 133 of r²SCAN+rVV10's barriers to 0.008 eV on average (1% of their mean size), and 159 reaction energies to 0.012 eV (1%). A finer k-mesh moved such values by under 0.01 eV on average (under 1%), and by 0.17 eV at most.", "Segregation energies can depend more on the k-mesh than that average, where the dopant gives a carrier. A dopant can also give its carrier to the surface's own states, and its energy then needn't have levelled off by the deep reference's layer.", "Energies are electronic ones, extrapolated to no smearing, with no zero-point, thermal or entropy terms and no spin–orbit coupling. They hold for this slab and coverage, and the slab's size wasn't varied for this case."], "values": [{"quantity": "segregation energy to the top atomic layer", "definition": "The neutral slab's energy with the Ge atom there, less that with it in the fifth atomic layer, so it's negative where the shallower site is favoured. There is one Ge atom to 166 Å² of the face, so neither state is the dilute bulk's. Where a layer has several such sites, the lowest counts.", "eV": {"r²SCAN+rVV10": -0.35, "HSE06-D3(BJ)": -0.26, "rev-vdW-DF2": -0.35, "RPBE": -0.43}, "agreement": "The slab's 3 methods with dispersion agree on the sign, and span 0.09 eV, or 26% of r²SCAN+rVV10's value. RPBE, without dispersion, has the same sign as r²SCAN+rVV10."}, {"quantity": "segregation energy to the third atomic layer", "definition": "As for the value before, at this site.", "eV": {"r²SCAN+rVV10": -0.22, "HSE06-D3(BJ)": -0.27, "rev-vdW-DF2": -0.16, "RPBE": -0.12}, "agreement": "The slab's 3 methods with dispersion agree on the sign, and span 0.11 eV, or 50% of r²SCAN+rVV10's value. RPBE, without dispersion, has the same sign as r²SCAN+rVV10."}], "notes": ["In HSE06-D3(BJ) the total moment of 3 of the states doesn't fit the number of electrons, since levels are partly filled over the k-points. A state with a gap may lie lower in that method."], "states": {"about": "All of these are r²SCAN+rVV10's, unless a key names another method. An atom's number is its place in the cell, and a bonded neighbour is any atom within about 1.3 times the sum of the covalent radii, which at a saddle can be a mere contact. A slab's gap and edges are those of the whole thin slab at its k-points, surface states and underside included, so they aren't the material's own. Those points omit Γ, so they can overstate even the slab's gap, and serve only to compare states. The dipole is the whole cell's, and is positive where its positive end is on top.", "each": [{"state": "Ge in the top atomic layer", "formula": "Ga₅₆GeAs₆₀H₉", "forms_relaxed_by_dft": 1, "bonded_neighbours_Å": {"Ge4": "As17 2.54, As13 2.56, As14 2.59"}, "bader_charges_e": {"Ge4": 0.35}, "gap_eV": {"r²SCAN+rVV10": 0.0, "HSE06-D3(BJ)": 0.0}, "dipole_e_Å": -0.11, "positions_Å": "Ge4 9.30 3.98 21.74; As13 10.21 1.85 20.64; As14 6.97 3.99 20.62; As17 10.21 6.07 20.63"}, {"state": "Ge in the third atomic layer", "formula": "Ga₅₆GeAs₆₀H₉", "forms_relaxed_by_dft": 4, "bonded_neighbours_Å": {"Ge25": "As37 2.48, As13 2.48, As39 2.48, As35 2.48"}, "bader_charges_e": {"Ge25": 0.46}, "gap_eV": {"r²SCAN+rVV10": 0.0, "HSE06-D3(BJ)": 0.0}, "dipole_e_Å": -0.01, "positions_Å": "As13 10.24 1.78 20.55; Ge25 10.37 1.98 18.08; As35 11.56 -0.05 17.30; As37 8.02 2.02 17.30; As39 11.54 4.04 17.32"}, {"state": "Ge in the fifth atomic layer", "formula": "Ga₅₆GeAs₆₀H₉", "forms_relaxed_by_dft": 4, "bonded_neighbours_Å": {"Ge49": "As59 2.47, As37 2.48, As63 2.48, As60 2.48"}, "bader_charges_e": {"Ge49": 0.5}, "gap_eV": {"r²SCAN+rVV10": 0.0, "HSE06-D3(BJ)": 0.0}, "dipole_e_Å": -0.12, "positions_Å": "As37 8.07 2.00 17.37; Ge49 8.07 2.00 14.89; As59 9.24 -0.03 14.11; As60 5.74 1.99 14.02; As63 9.24 4.01 14.02"}]}, "run_times": ["r²SCAN+rVV10 relaxation in our DFT code, with the learned potential PET-MAD choosing the steps, 9 runs (126 atoms): 2,064 to 6,070 s each on 32 vCPUs (AMD EPYC, Intel Xeon).", "r²SCAN+rVV10 single point in our DFT code, with a search for lower electronic states, 9 runs (126 atoms): 229 to 774 s each on 32 vCPUs (AMD EPYC, Intel Xeon).", "rev-vdW-DF2 single point in our DFT code, with a search for lower electronic states, 3 runs (126 atoms): 251 to 395 s each on 32 vCPUs (AMD EPYC, Intel Xeon).", "RPBE single point in our DFT code, with a search for lower electronic states, 3 runs (126 atoms): 138 to 441 s each on 32 vCPUs (AMD EPYC, Intel Xeon).", "HSE06-D3(BJ) single point in our DFT code, with a search for lower electronic states, 3 runs (126 atoms): 40 to 47 s each on one H100."]}